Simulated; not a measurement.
{"subject": "a clean grain boundary", "material": "Ag (fcc)", "boundary": "Σ5 (001) twist boundary", "method": "Plane-wave PAW DFT in our DFT code, at 0 K, without vibrations or spin–orbit coupling. The cell is a periodic bicrystal of 75 atoms, with two equivalent boundaries about 16 Å apart. r²SCAN relaxed its atoms (to 0.01 eV/Å, from a shaken start in place of the program's test for saddles) and its third vector, with the other two held at r²SCAN's bulk lattice. The boundary's energy is the bicrystal's excess over the perfect crystal, on the same k-points in the plane. The work of separation is the energy to part one boundary into two faces in the same repeat, so it has no plastic work and no larger reconstruction. The faces are as the cut leaves them, and may keep part of the boundary. r²SCAN relaxed the faces on a coarser mesh, and their energy is on the bicrystal's. The values in PBEsol and RPBE are single points on r²SCAN's structures, scaled evenly to each method's own bulk volume. The bicrystal's mesh has 98 k-points, a Gaussian smearing of 0.15 eV is extrapolated to none, and the smooth cutoff's middle is 450 eV in r²SCAN, 450 eV in PBEsol and 450 eV in RPBE. The search for lower electronic states was on for these energies.", "search": "Potentials only proposed the structures. 7,964 trials, many with annealing, varied the grains' slide and the boundary's number of atoms, in repeats of up to 2 coincidence cells. Most ran on the learned potential NEP89, and the learned potential PET-MAD ranked the best. The first two searches, which were independent, ended on the same energy. r²SCAN relaxed 7 candidates, and this is the lowest that ended soundly, or the simplest within 0.003 J/m² plus 0.7% of it. The cut is the weakest that the potential found among 55 flat and wavy ones.", "lab_check": "This sort missed its lab check, of clean boundaries in metals. The median of three of our higher-energy boundaries stood for a polycrystal. The energies were measured hot, and ours are at 0 K. Works of separation are unchecked.", "our_tests": "These are of samples from all our crystals. Of 62 boundaries searched again, about three times as long and from other seeds, 4 fell by 3 to 5% in energy and no other by over 1%. In 30, grains 1.7 times as thick changed the energy by 1.3% on average (at most 6.5%), and the excess volume by 0.03 Å (10% of its mean). Relaxing 13 again, with no symmetry and the program's own tolerances and test for saddles, left 12 within 0.5%, while one grain of the other transformed. On six, VASP's r²SCAN was within 3% of our DFT code's in the work of separation, and in the energy within 4%, or 0.003 J/m² for a twin of 0.02.", "geometry": {"disorientation_deg": 36.9, "lower_grain's_directions": {"x": "[310]", "y": "[-130]"}, "r²SCAN_lattice_constants_A": [4.105, 4.105, 4.105], "in_series": ["twist on (001), at 36.9° (the twist angle)"]}, "boundary_energy_J_m2": {"r²SCAN": 0.452, "PBEsol": 0.544, "RPBE": 0.362}, "work_of_separation_J_m2": {"r²SCAN": 1.56, "PBEsol": 1.68, "RPBE": 0.88}, "agreement": "The methods agree on the sign of the boundary's energy, and span 40% of r²SCAN's value. The methods agree on the sign of the work of separation, and span 51% of r²SCAN's value.", "r²SCAN_plain_faces": {"about": "r²SCAN relaxed the perfect crystal's slab, 14 Å thick or more and in its smallest repeat, at the flat cut on this plane that the potential found weakest. Where the grains' planes differ, it's the mean of their two slabs. The work to those faces is the work of that cleaving less the boundary's energy.", "work_of_cleaving_the_perfect_crystal_J_m2": 1.99, "work_of_separation_to_those_faces_J_m2": 1.54}, "r²SCAN_form": {"about": "A bond joins atoms within 3.5 Å. An atom is disturbed if its nearest shells, of twelve or more atoms, lie, as a root mean square, over a tenth of the shortest bond from their places in either grain. A hole's radius is the distance from its middle to the nearest nucleus. Counts are for one boundary.", "excess_volume_A3_per_A2": 0.34, "repeat_in_coincidence_cells": 1, "repeat's_area_A2": 42.1, "the_boundary's_plane_is": "no mirror or glide plane", "disturbed_atoms_per_nm2": 23.7, "net_bonds_missing_per_nm2": 19.0, "bonds_cut_in_separation_per_nm2": 28.5, "shortest_distances_A": {"bicrystal": {"Ag–Ag": 2.7}, "bulk": {"Ag–Ag": 2.9}}, "roomiest_hole's_radius_A": {"bicrystal": 2.15, "bulk": 2.05}}, "r²SCAN_sites": {"about": "The 2 most disturbed of the boundary's unlike sites, and then the bulk's.", "columns": ["element", "height_over_the_boundary_A", "in_each_repeat", "bonds", "shortest_bond_A", "mean_bond_A", "voronoi_volume_A3", "bader_charge_e"], "rows": [["Ag", 0.97, 2, 12, 2.98, 3.0, 19.6, 0.01], ["Ag", 1.24, 8, 10, 2.7, 2.87, 18.4, -0.01], ["Ag", "bulk", null, 12, 2.9, 2.9, 17.3, 0.0]]}, "r²SCAN_other_forms": [{"repeat_in_coincidence_cells": 2, "boundary_energy_J_m2": 0.453, "excess_volume_A3_per_A2": 0.3}, {"repeat_in_coincidence_cells": 2, "boundary_energy_J_m2": 0.461, "excess_volume_A3_per_A2": 0.33}], "r²SCAN_structure": {"about": "The relaxed bicrystal, in Cartesian Å. One boundary lies at z = 15.74, and the other at about 1.", "cell": [[6.491, 0.0, 0.0], [0.0, 6.491, 0.0], [3.234, -1.964, 31.473]], "atoms": ["Ag 5.85 1.31 0.06", "Ag 2.60 4.55 1.99", "Ag 6.42 3.22 2.27", "Ag 3.92 1.87 2.27", "Ag 5.26 5.87 2.27", "Ag 1.27 0.72 2.27", "Ag 4.51 3.91 4.25", "Ag 0.68 5.18 4.25", "Ag 1.96 2.63 4.25", "Ag 3.23 -0.03 4.26", "Ag 5.84 1.30 4.33", "Ag 3.89 1.95 6.32", "Ag 1.30 0.65 6.32", "Ag 6.49 3.25 6.32", "Ag 5.19 5.83 6.32", "Ag 2.60 4.54 6.34", "Ag 5.84 1.30 8.37", "Ag 1.95 2.60 8.38", "Ag 3.25 0.00 8.38", "Ag 4.55 3.89 8.38", "Ag 7.14 5.19 8.39", "Ag 3.90 1.95 10.43", "Ag 6.49 3.24 10.44", "Ag 1.30 0.66 10.44", "Ag 5.19 -0.65 10.44", "Ag 2.60 4.54 10.44", "Ag 7.14 5.19 12.44", "Ag 3.26 0.03 12.51", "Ag 1.98 2.58 12.51", "Ag 5.81 1.31 12.51", "Ag 4.53 3.86 12.51", "Ag 5.22 -0.72 14.49", "Ag 7.72 0.62 14.49", "Ag 6.56 3.27 14.50", "Ag 2.57 4.62 14.50", "Ag 3.89 1.95 14.77", "Ag 7.14 5.19 16.70", "Ag 5.81 2.51 16.98", "Ag 4.47 0.01 16.98", "Ag 1.97 1.36 16.98", "Ag 3.31 3.86 16.98", "Ag 6.50 0.61 18.96", "Ag 7.77 3.27 18.96", "Ag 5.22 4.55 18.96", "Ag 2.56 -0.67 18.96", "Ag 3.89 1.94 19.04", "Ag 3.24 3.89 21.03", "Ag 8.42 1.29 21.03", "Ag 5.84 2.59 21.03", "Ag 4.54 -0.02 21.03", "Ag 7.13 -1.31 21.05", "Ag 3.89 1.94 23.08", "Ag 2.59 -0.66 23.09", "Ag 5.19 4.53 23.09", "Ag 7.78 3.24 23.09", "Ag 6.48 0.64 23.09", "Ag 4.54 -0.01 25.14", "Ag 8.43 1.29 25.14", "Ag 3.24 3.88 25.14", "Ag 7.13 -1.31 25.15", "Ag 5.83 2.59 25.16", "Ag 9.08 -0.66 27.19", "Ag 6.48 0.63 27.20", "Ag 5.19 4.54 27.20", "Ag 7.79 3.24 27.20", "Ag 3.88 1.94 27.20", "Ag 5.83 2.59 29.20", "Ag 7.16 -1.29 29.27", "Ag 3.22 3.92 29.27", "Ag 8.45 1.26 29.27", "Ag 4.51 -0.02 29.27", "Ag 7.76 3.17 31.26", "Ag 6.41 0.67 31.26", "Ag 5.26 4.51 31.26", "Ag 3.91 2.01 31.26"]}, "run_times": ["search for the boundary's low forms, on the learned potential NEP89 (in LAMMPS) and the learned potential PET-MAD, 4 runs: 767 to 1,021 s each on 16 vCPUs (AMD EPYC, Intel Xeon).", "r²SCAN relaxation of the bulk, in our DFT code (1 atoms): 17 s on 16 vCPUs (AMD EPYC).", "r²SCAN relaxation of one form of the boundary, with single points of it and of the perfect crystal, in our DFT code, 4 runs (150 atoms): 780 to 1,356 s each on 32 vCPUs (AMD EPYC 9755, Intel Xeon).", "r²SCAN relaxation of one form of the boundary, with single points of it and of the perfect crystal, in our DFT code, 3 runs (75 atoms): 378 to 859 s each on 16 vCPUs (AMD EPYC, AMD EPYC 9755).", "r²SCAN single points of the bicrystal and the perfect crystal, in our DFT code, 3 runs (75 to 150 atoms): 63 to 103 s each on one H100.", "search for the weakest cut, on the learned potential PET-MAD (75 atoms): 66 s on 16 vCPUs (AMD EPYC).", "r²SCAN relaxation and single point of the cleaved cell, in our DFT code (75 atoms): 44 s on one H100.", "PBEsol relaxation of the bulk, in our DFT code (1 atoms): 20 s on 16 vCPUs (AMD EPYC).", "PBEsol single points of the bicrystal and the perfect crystal, in our DFT code (75 atoms): 43 s on one H100.", "PBEsol single point of the cleaved cell, in our DFT code (75 atoms): 36 s on one H100.", "RPBE relaxation of the bulk, in our DFT code (1 atoms): 13 s on 16 vCPUs (AMD EPYC).", "RPBE single points of the bicrystal and the perfect crystal, in our DFT code (75 atoms): 46 s on one H100.", "RPBE single point of the cleaved cell, in our DFT code (75 atoms): 26 s on one H100.", "search for the perfect crystal's weakest flat cut, on the learned potential PET-MAD (7 atoms): 23 s on 8 vCPUs (AMD EPYC).", "r²SCAN relaxation and single point of the cleaved cell, in our DFT code (7 atoms): 99 s on 8 vCPUs (AMD EPYC)."]}